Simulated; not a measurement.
{"formula": "Tl3BiPu2Te6", "space_group": "C2/m", "property": "magnetic ground state among collinear orders", "method": {"name": "r²SCAN+rVV10", "program": "dft", "known_error": "On compounds of Ce, Yb and the actinides in our tests, it told rightly whether a magnet has a net moment or is an antiferromagnet in 29 of 41, and gave moments to 30 of 43 that have no magnetic order."}, "notes": ["The moments are spins alone, and a site's is that within a sphere whose radius is about 0.4 of its atom's shortest bond.", "A label such as Te2 counts that element's sites, in the structure's order.", "The values with spin–orbit coupling rest on a further run, with no atom moved and the spins started along c. All the others leave it out. A small change in an actinide's spin doesn't show that the coupling matters little.", "A partly filled 5f shell has several states in r²SCAN, and a calculation can end in one that is up to 0.1 eV per atom above the lowest, with another gap and another ranking of the magnetic orders.", "The moments on plutonium are the spins alone, without the orbital moment, which opposes the spin and is usually as large or larger. The real moments on plutonium, and their order, may be quite different, or they may vanish. With five 5f electrons plutonium's real moment is about 1 μB at most, and with six it is zero, so a larger spin here doesn't mean a larger real moment.", "The fillings of the 5f orbitals in these states weren't compared, so some of the difference between them may not be a coupling of the spins.", "The ground state's band edges weren't searched for again with spin–orbit coupling, so its gap with that may be too wide. The ground state's two gaps alone don't show whether spin–orbit coupling has inverted the bands.", "With moments on an open 5f shell, the gap in r²SCAN+rVV10 was typically one to two thirds of HSE06's in our tests, both without spin–orbit coupling, which may narrow them.", "With spin–orbit coupling a gap in r²SCAN+rVV10 is usually too narrow, unless the bands are inverted, so it needn't be nearer the real one than the gap without."], "caution": "Some of these results are doubtful; see the notes after them.", "values": {"magnetic_order": "antiferromagnetic", "kind_of_order_is_decided_in_this_method": true, "net_moment_μB_per_formula_unit": 0.0, "site_moments_μB": {"Pu": [4.98, -4.98], "Te2": [0.05, -0.05]}, "with_spin_orbit": {"sizes_of_spin_moments_μB": {"Pu": 4.79}}, "without_it_on_the_same_k_points": {"sizes_of_spin_moments_μB": {"Pu": 4.99}}, "list_of_orders": [{"order": "spins opposed in none of the Pu–Pu pairs at 4.48 Å, all at 4.53 Å and all at 8.40 Å", "energy_meV_per_magnetic_atom": -23}, {"order": "spins opposed in all of the Pu–Pu pairs at 4.48 Å, half at 4.53 Å and all at 8.40 Å", "energy_meV_per_magnetic_atom": -21}, {"order": "spins opposed in none of the Pu–Pu pairs at 4.48 Å, all at 4.53 Å and none at 8.40 Å", "energy_meV_per_magnetic_atom": -21}, {"order": "spins opposed in none of the Pu–Pu pairs at 4.48 Å, half at 4.53 Å and none at 8.40 Å", "energy_meV_per_magnetic_atom": -20}, {"order": "the ground state's order (spins opposed in all of the Pu–Pu pairs at 4.48 Å, none at 4.53 Å and all at 8.40 Å)", "energy_meV_per_magnetic_atom": -10.5}, {"order": "parallel spins", "energy_meV_per_magnetic_atom": 0}]}, "structure": {"cell": {"a": 7.796, "b": 13.731, "c": 8.369, "beta": 108.63}, "sites": [["Tl", "2a", 0, 0, 0], ["Tl", "4g", 0, 0.3313, 0], ["Bi", "2d", 0, 0.5, 0.5], ["Pu", "4h", 0, 0.1661, 0.5], ["Te", "4i", 0.2394, 0, 0.7223], ["Te", "8j", 0.2401, 0.3337, 0.7197]], "relaxed_in": "r²SCAN+rVV10", "starting_structure": "a calculated one from the Alexandria database"}, "ground_state": {"method": "r²SCAN+rVV10", "program": "dft", "energy_above_hull_meV_per_atom": 6}, "notes_on_the_results": {"notes": ["By their coarse meshes of k-points, the list's energies can be several meV off.", "Spins are parallel out to 4.53 Å, and opposed in all of the Pu–Pu pairs at 4.56 Å.", "This is the lowest state found from 12 collinear starts. The list's distances and energies, per Pu, are from rougher runs with fewer k-points, on the structure relaxed from parallel spins. With the two compared states relaxed and with the full k-points, this state lies 29 meV per Pu below parallel spins. The order that is lowest in the list was relaxed too, and ended clearly higher. The list leaves out further states, from −20 up. In the list, the state at 0 is a metal.", "This order ends lower than in the list, after a relaxation that strains the crystal by up to 2.4%."]}}